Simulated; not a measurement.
{"material": "amorphous SiO₂/largely crystalline HfO₂ with an oxide layer of 75% Th and 25% Sr", "family": "dipole layers between amorphous silica and largely crystalline hafnia", "design": {"dopant": "Sr", "codopant": "Th", "share": 75}, "added_cations_1e14_per_cm2": {"Sr": 1.81, "Th": 5.44}, "method": "Learned potentials made this structure. NEP89 quenched the two films, and PET-MAD relaxed them, and then, with every mass set to 25 u, melted the middle of the stack at 5000 K, held it at 3200 K for 4.5 ps, cooled it to 1400 K in 9 ps and then to 100 K, and relaxed it. r²SCAN at 500 eV (PAW, Γ point, dipole correction) then relaxed it for up to 12 steps, towards 0.12 eV/Å. Atoms tagged 0 stayed where the potentials put them, and those tagged 2 moved as one body. The undoped stacks' and crystalline oxides' values were calculated beforehand in the DFT code, with the same PAW files. A threshold shift is the vacuum step of a blank, which is the same stack with a layer of HfO₂, less this stack's.", "check_against_measurements": "This method missed its check: for six elements, differences between mean shifts were 0.32 V off, where 0.25 was allowed and predicting no change gives 0.44. That supports a large change's direction, and not its size. The other quantities are unchecked. Measured with Sr alone, in other stacks: the most negative of five caps of unknown dose (Kirsch et al., Applied Physics Letters, 2008), whose shifts were 0.25 to 0.6 V in size (Sivasubramani et al., VLSI Symposium 2007). No measured shift was compared for Th.", "limits": "There is no silicon channel, gate metal or fixed charge, and the layer was put at the interface by hand. The potentials have no explicit long-range electrostatics. PET-MAD's energies favour large dipoles more than r²SCAN's do, so it probably exaggerates differences between layers. The slab's free faces can set its gap. The melt's height is fixed by an assumed volume for each oxide, which the added thickness mostly repeats.", "note": "This is one small glass. Its step scatters from glass to glass by 0.6 to 1.2 V, depending on the layer, so only the mean of many is a prediction. A state's shares are as the DFT code divides it among the atoms, and another division would give other shares.", "zero_of_the_shifts": "The blank only adds HfO₂ to HfO₂, which should shift nothing, yet its vacuum step lies 0.26 ± 0.05 V from that of the stack with no layer, for an unknown cause. So the zero of these shifts is unsure by about that much, and those from the blank were mostly more negative than the measured ones.", "threshold_shift_of_all_cells_V": {"mean": -0.555, "standard_error": 0.072, "cells": 128, "mean_from_the_stack_with_no_layer": -0.291}, "r2SCAN": {"vacuum_step_hafnia_less_silica_eV": -2.146, "slab_gap_eV": 3.009, "highest_filled_state_shares": {"Si": 0.01, "O": 0.84, "Hf": 0.0, "Th": 0.13, "Sr": 0.01}, "lowest_empty_state_shares": {"Si": 0.0, "O": 0.38, "Hf": 0.62, "Th": 0.0, "Sr": 0.0}, "threshold_shift_V": 0.314, "largest_force_left_eV_per_angstrom": 0.096, "dopants": {"Sr": {"effective_coordination_number": 5.32, "oxygen_bond_angstrom": 2.484, "share_of_its_oxygens_on_Si": 0.25, "share_of_its_oxygens_on_Hf": 0.58}, "Th": {"effective_coordination_number": 5.19, "oxygen_bond_angstrom": 2.308, "share_of_its_oxygens_on_Si": 0.52, "share_of_its_oxygens_on_Hf": 0.37}}, "Si_O_Si_bridges": 40, "oxygens_on_one_Si": 16, "O_O_bonds": 0}, "structure_from_the_learned_potentials": {"cell_angstrom": [10.5, 10.5, 30.0], "elements": "Si O O O O Si O Si O O O O O O O O Si O O O O Si Si O Si Si Si Si O O O O O O O O O Si O O O Si Si O O O Si O Si Si Si Si O O Si O O O O O O O Si Si O O Si Si O Si O O Hf O O O Hf O O Hf O Hf Hf Hf O O O Hf Hf Hf O O O O O O O O O O O Hf O Hf Hf O O O Hf Hf O Hf O Hf O O O O O Hf Hf O O O O O Hf O O O O Hf Hf O Hf O O O O O O O Hf Hf O O Th O O Sr Th O Th Sr Th Th O O O O O O O O O Th", "tags": "1111100110011010000000000111011101111111110010011001101101101011000000012121111111212112121212121221222211211111112122222122211122122111222212221111111111111111111111", "positions_angstrom": [[2.563, 9.565, 11.089], [5.837, 3.964, 11.235], [7.389, 9.54, 12.607], [10.492, 2.874, 12.05], [3.985, 10.232, 10.6], [8.188, 0.898, 6.962], [1.486, 5.811, 5.314], [5.309, 1.777, 13.666], [8.574, 4.032, 15.346], [5.612, 6.841, 7.31], [10.018, 4.666, 8.573], [8.194, 2.552, 10.716], [1.409, 8.035, 19.074], [2.063, 1.444, 7.933], [8.872, 9.121, 10.466], [3.98, 1.221, 5.985], [5.26, 0.381, 6.556], [0.76, 6.857, 7.629], [5.217, 0.581, 8.156], [10.128, 4.132, 6.066], [8.543, 2.496, 7.289], [6.962, 6.324, 8.108], [1.515, 7.2, 6.223], [6.756, 0.891, 6.15], [4.861, 9.972, 9.264], [2.649, 6.346, 10.95], [9.692, 1.936, 11.022], [9.487, 7.598, 14.264], [9.312, 0.175, 5.988], [3.153, 10.396, 15.138], [2.392, 5.577, 12.352], [1.542, 1.688, 14.064], [3.102, 7.544, 6.436], [2.469, 7.96, 10.953], [6.416, 1.822, 12.496], [3.824, 1.472, 13.031], [6.282, 9.436, 9.866], [10.266, 1.263, 17.43], [1.523, 10.293, 10.092], [10.36, 1.612, 9.574], [6.498, 5.486, 9.369], [7.074, 3.087, 11.763], [1.259, 4.335, 6.027], [4.125, 8.691, 8.571], [1.571, 5.744, 9.89], [7.865, 5.227, 7.243], [2.407, 1.551, 6.303], [6.503, 5.56, 14.638], [7.899, 4.96, 14.146], [0.943, 5.465, 8.45], [9.067, 4.085, 7.322], [7.765, 9.157, 9.279], [1.191, 0.746, 18.077], [0.387, 9.993, 7.852], [8.862, 9.551, 12.041], [8.164, 8.217, 14.992], [1.448, 0.438, 5.607], [9.482, 0.61, 12.062], [2.167, 10.02, 12.595], [7.754, 7.709, 8.541], [7.927, 3.851, 12.944], [8.077, 10.421, 8.308], [5.679, 5.524, 10.749], [2.671, 0.534, 13.757], [0.643, 8.482, 5.67], [5.111, 9.277, 6.231], [0.287, 9.986, 6.229], [4.492, 8.036, 7.114], [2.027, 2.975, 5.569], [0.948, 0.635, 8.854], [1.867, 4.512, 7.53], [4.931, 3.235, 14.345], [8.481, 9.77, 23.148], [9.126, 4.758, 18.908], [4.6, 9.763, 24.634], [8.977, 8.098, 19.135], [10.104, 1.091, 20.603], [3.531, 9.602, 20.872], [3.332, 5.271, 15.348], [2.403, 6.191, 19.332], [9.783, 0.859, 15.972], [4.957, 7.894, 20.449], [0.646, 1.008, 24.245], [2.362, 9.9, 19.173], [7.366, 1.021, 22.865], [8.824, 6.234, 21.029], [7.19, 9.913, 17.233], [5.898, 1.016, 24.259], [7.669, 6.285, 19.303], [3.238, 6.254, 23.154], [3.242, 1.383, 19.539], [1.792, 9.756, 24.672], [6.185, 4.852, 18.806], [4.601, 6.258, 24.636], [3.554, 6.281, 21.095], [1.793, 6.253, 24.673], [0.767, 9.947, 20.63], [7.046, 6.27, 24.686], [1.796, 2.755, 24.672], [3.324, 4.236, 19.482], [4.651, 4.514, 22.671], [0.649, 8.007, 24.25], [4.647, 1.011, 22.673], [0.648, 4.506, 24.248], [2.136, 2.886, 18.407], [3.747, 9.673, 17.836], [4.604, 2.766, 24.628], [0.167, 7.221, 15.322], [7.501, 9.748, 19.272], [10.356, 8.03, 20.53], [6.184, 6.338, 20.854], [4.924, 0.878, 20.547], [6.155, 0.855, 18.983], [10.116, 4.458, 20.604], [9.894, 1.02, 22.661], [5.534, 2.782, 20.779], [9.898, 8.015, 22.666], [4.651, 8.006, 22.676], [9.851, 9.77, 24.619], [5.897, 4.516, 24.261], [8.484, 6.27, 23.154], [4.03, 7.127, 18.805], [7.369, 8.018, 22.868], [7.046, 2.767, 24.681], [7.043, 9.767, 24.678], [8.046, 6.315, 17.203], [5.008, 4.666, 20.509], [6.495, 7.962, 18.834], [2.12, 1.006, 22.857], [9.852, 6.264, 24.627], [9.197, 0.903, 18.689], [8.482, 2.77, 23.15], [3.237, 9.757, 23.155], [8.728, 9.995, 20.972], [7.092, 8.037, 16.664], [0.643, 4.078, 14.808], [9.895, 4.518, 22.665], [2.124, 8.005, 22.864], [7.368, 4.523, 22.87], [2.12, 4.506, 22.859], [8.813, 2.764, 21.022], [9.854, 2.766, 24.621], [5.899, 8.013, 24.263], [3.236, 2.758, 23.15], [0.131, 2.864, 17.404], [8.942, 6.132, 13.728], [2.639, 3.954, 13.761], [4.018, 8.047, 13.364], [5.397, 7.852, 15.821], [7.483, 2.816, 18.798], [10.146, 5.228, 16.615], [6.388, 6.47, 11.804], [4.959, 0.718, 16.757], [2.909, 7.946, 15.411], [6.016, 7.958, 13.419], [9.881, 2.28, 14.186], [9.823, 8.581, 12.987], [0.815, 6.126, 20.658], [0.788, 2.797, 20.188], [3.449, 2.721, 16.951], [6.074, 9.618, 20.748], [4.14, 5.916, 10.45], [6.185, 2.687, 16.799], [1.456, 5.003, 17.968], [5.806, 0.673, 14.704], [5.195, 4.501, 16.336]]}, "structure_after_r2SCAN": {"cell_angstrom": [10.5, 10.5, 30.0], "elements": "Si O O O O Si O Si O O O O O O O O Si O O O O Si Si O Si Si Si Si O O O O O O O O O Si O O O Si Si O O O Si O Si Si Si Si O O Si O O O O O O O Si Si O O Si Si O Si O O Hf O O O Hf O O Hf O Hf Hf Hf O O O Hf Hf Hf O O O O O O O O O O O Hf O Hf Hf O O O Hf Hf O Hf O Hf O O O O O Hf Hf O O O O O Hf O O O O Hf Hf O Hf O O O O O O O Hf Hf O O Th O O Sr Th O Th Sr Th Th O O O O O O O O O Th", "tags": "1111100110011010000000000111011101111111110010011001101101101011000000012121111111212112121212121221222211211111112122222122211122122111222212221111111111111111111111", "positions_angstrom": [[2.566, 9.64, 11.117], [5.776, 4.073, 11.259], [7.429, 9.724, 12.546], [10.483, 3.017, 11.921], [3.98, 10.282, 10.586], [8.188, 0.898, 6.962], [1.486, 5.811, 5.314], [5.34, 1.943, 13.647], [8.561, 4.24, 15.237], [5.612, 6.841, 7.31], [10.018, 4.666, 8.573], [8.168, 2.683, 10.631], [1.5, 8.447, 19.003], [2.063, 1.444, 7.933], [8.893, 9.151, 10.434], [3.98, 1.221, 5.985], [5.26, 0.381, 6.556], [0.76, 6.857, 7.629], [5.217, 0.581, 8.156], [10.128, 4.132, 6.066], [8.543, 2.496, 7.289], [6.962, 6.324, 8.108], [1.515, 7.2, 6.223], [6.756, 0.891, 6.15], [4.861, 9.972, 9.264], [2.622, 6.448, 10.929], [9.678, 2.067, 10.904], [9.51, 7.833, 14.201], [9.312, 0.175, 5.988], [3.146, 10.578, 15.152], [2.386, 5.755, 12.369], [1.571, 1.866, 13.982], [3.102, 7.544, 6.436], [2.384, 8.05, 10.917], [6.493, 1.991, 12.519], [3.876, 1.578, 12.994], [6.281, 9.431, 9.864], [10.322, 1.578, 17.335], [1.506, 10.378, 10.142], [10.341, 1.664, 9.483], [6.475, 5.481, 9.355], [7.081, 3.241, 11.701], [1.259, 4.335, 6.027], [4.125, 8.691, 8.571], [1.579, 5.762, 9.885], [7.865, 5.227, 7.243], [2.407, 1.551, 6.303], [6.503, 5.759, 14.484], [7.909, 5.16, 14.028], [0.943, 5.465, 8.45], [9.067, 4.085, 7.322], [7.764, 9.158, 9.266], [1.269, 1.084, 17.945], [0.387, 9.993, 7.852], [8.893, 9.704, 11.962], [8.213, 8.485, 14.934], [1.448, 0.438, 5.607], [9.492, 0.754, 11.943], [2.168, 10.138, 12.624], [7.754, 7.709, 8.541], [7.965, 4.088, 12.8], [8.077, 10.421, 8.308], [5.654, 5.625, 10.723], [2.694, 0.692, 13.744], [0.643, 8.482, 5.67], [5.111, 9.277, 6.231], [0.287, 9.986, 6.229], [4.492, 8.036, 7.114], [2.027, 2.975, 5.569], [0.948, 0.635, 8.854], [1.867, 4.512, 7.53], [4.944, 3.401, 14.306], [8.516, 10.188, 23.033], [9.172, 5.152, 18.798], [4.635, 10.182, 24.519], [9.03, 8.476, 19.021], [10.112, 1.484, 20.507], [3.531, 10.034, 20.87], [3.394, 5.538, 15.243], [2.424, 6.561, 19.182], [9.845, 1.128, 15.89], [4.945, 8.317, 20.24], [0.681, 1.427, 24.13], [2.394, 10.318, 19.16], [7.401, 1.44, 22.75], [8.848, 6.632, 20.919], [7.121, 10.264, 17.114], [5.933, 1.434, 24.144], [7.688, 6.667, 19.198], [3.273, 6.673, 23.039], [3.242, 1.812, 19.477], [1.826, 10.175, 24.558], [6.235, 5.202, 18.718], [4.635, 6.676, 24.521], [3.557, 6.732, 20.961], [1.828, 6.672, 24.558], [0.795, 10.352, 20.553], [7.081, 6.688, 24.572], [1.83, 3.173, 24.557], [3.302, 4.61, 19.421], [4.685, 4.932, 22.556], [0.684, 8.425, 24.135], [4.682, 1.43, 22.558], [0.682, 4.925, 24.134], [2.161, 3.268, 18.315], [4.105, 10.027, 18.244], [4.638, 3.184, 24.513], [0.206, 7.457, 15.235], [7.523, 10.128, 19.155], [10.394, 8.413, 20.423], [6.186, 6.775, 20.719], [4.953, 1.263, 20.424], [6.276, 1.284, 18.933], [10.153, 4.85, 20.493], [9.928, 1.439, 22.546], [5.497, 3.191, 20.665], [9.933, 8.433, 22.551], [4.686, 8.424, 22.561], [9.886, 10.188, 24.504], [5.932, 4.935, 24.146], [8.519, 6.688, 23.039], [4.122, 7.308, 18.622], [7.404, 8.436, 22.753], [7.081, 3.186, 24.566], [7.078, 10.186, 24.563], [8.003, 6.638, 17.085], [5.01, 5.085, 20.376], [6.538, 8.331, 18.703], [2.155, 1.425, 22.742], [9.887, 6.683, 24.512], [9.25, 1.228, 18.582], [8.517, 3.189, 23.035], [3.271, 10.176, 23.04], [8.746, 10.395, 20.865], [7.053, 8.362, 16.558], [0.656, 4.26, 14.735], [9.93, 4.936, 22.55], [2.159, 8.423, 22.749], [7.403, 4.942, 22.755], [2.155, 4.924, 22.744], [8.836, 3.17, 20.913], [9.889, 3.184, 24.506], [5.934, 8.432, 24.148], [3.271, 3.176, 23.036], [0.122, 3.188, 17.338], [8.955, 6.36, 13.687], [2.68, 4.107, 13.753], [4.072, 8.299, 13.085], [5.394, 8.03, 15.686], [7.574, 3.208, 18.667], [10.132, 5.468, 16.476], [6.403, 6.604, 11.716], [5.0, 1.053, 16.75], [2.843, 8.06, 15.017], [6.063, 8.125, 13.301], [9.898, 2.473, 14.05], [9.878, 8.78, 12.924], [0.843, 6.513, 20.534], [0.799, 3.177, 20.088], [3.457, 3.065, 16.858], [6.1, 9.986, 20.625], [4.12, 6.032, 10.437], [6.177, 3.011, 16.765], [1.47, 5.358, 17.835], [5.809, 0.845, 14.705], [5.242, 4.862, 16.272]]}, "run_times": ["melt and quench of 2 cells with the learned potential PET-MAD, 64 runs (166 atoms): 2,112 to 5,669 s each on 4 vCPUs (AMD EPYC, Intel Xeon).", "r²SCAN relaxation, 128 runs (166 atoms): 172 to 1,540 s each on 16 vCPUs (AMD EPYC, Intel Xeon).", "HSE06 single point, 4 runs (166 atoms): 456 to 964 s each on 16 vCPUs (AMD EPYC, Intel Xeon)."]}